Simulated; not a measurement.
{"material": "amorphous Si₆₈Al₁₈Ca₁₄ oxynitride with 25% N", "nominal_atomic_percent": {"Al": 6.99, "Ca": 5.44, "N": 15.28, "O": 45.85, "Si": 26.42}, "how_its_cells_were_made": "The learned potential PET-MAD-S 1.6 cooled 6 melts of about 99 atoms (starting temperature 3600 to 4400 K) at 79 to 96 K/ps, with its pressure corrected to DFT's, to 45% of their starting temperature, and then to 300 K in a few ps. VASP, in r²SCAN+rVV10 without spin, then relaxed each glass's atoms and volume at 0 K. Springs kept the hot anions from pairing. So fast a quench leaves more disorder than a real glass has, and the composition may really crystallise or unmix.", "cell": "Number 3 of 6. One cell's values scatter about the glass's.", "atoms_in_the_cell": {"Al": 7, "Ca": 5, "N": 15, "O": 45, "Si": 26}, "structure": {"method": "A learned potential's quench, last relaxed in r²SCAN+rVV10 by our DFT code.", "cubic_cell_side_angstrom": 10.6, "positions_angstrom": {"Al": [[10.16, 7.23, 4.25], [10.06, 7.09, 9.56], [9.15, 6.3, 1.8], [4.32, 4.65, 0.43], [4.51, 7.69, 10.14], [4.52, 0.69, 7.44], [3.4, 6.31, 2.29]], "Ca": [[4.6, 4.18, 4.7], [0.88, 4.13, 3.27], [6.4, 2.3, 10.11], [9.69, 10.22, 9.17], [1.97, 9.62, 5.85]], "N": [[7.18, 5.73, 8.51], [6.06, 8.28, 7.36], [6.25, 0.6, 6.77], [8.8, 8.0, 8.37], [3.35, 4.49, 9.35], [9.97, 7.79, 2.54], [2.2, 5.5, 6.81], [7.06, 4.16, 3.46], [1.11, 6.09, 9.51], [3.52, 9.1, 0.05], [1.34, 9.87, 1.93], [8.09, 4.53, 6.07], [10.4, 1.14, 0.08], [3.58, 0.48, 1.42], [2.39, 3.27, 5.08]], "O": [[2.48, 1.57, 9.84], [8.82, 1.92, 6.61], [5.46, 4.92, 6.52], [5.96, 1.48, 1.67], [9.31, 2.98, 4.22], [2.42, 4.96, 1.42], [3.76, 7.1, 8.51], [0.1, 9.38, 7.1], [7.45, 1.26, 3.59], [8.09, 0.17, 1.17], [2.88, 5.82, 4.06], [10.57, 5.27, 1.42], [4.21, 2.95, 0.83], [8.21, 9.58, 6.22], [6.28, 9.55, 2.53], [4.8, 4.99, 2.49], [1.71, 0.78, 4.14], [10.0, 0.82, 2.78], [4.1, 2.06, 3.55], [1.19, 7.48, 4.97], [6.88, 3.06, 7.93], [4.19, 2.35, 7.92], [0.06, 3.96, 6.09], [4.94, 0.53, 9.39], [5.08, 7.26, 2.93], [3.73, 9.6, 7.55], [5.73, 9.18, 4.97], [1.68, 2.99, 7.8], [3.71, 9.28, 3.26], [3.56, 7.65, 5.94], [6.37, 7.48, 9.96], [9.35, 5.63, 3.76], [6.15, 4.59, 0.02], [2.19, 7.68, 1.86], [0.94, 3.55, 10.37], [8.6, 2.67, 1.67], [1.47, 2.12, 1.9], [9.31, 7.37, 5.73], [7.92, 0.96, 8.92], [6.86, 6.43, 4.26], [4.2, 6.43, 0.61], [0.04, 8.39, 0.02], [3.49, 0.81, 5.88], [8.78, 6.23, 10.52], [7.26, 6.21, 1.62]], "Si": [[4.37, 1.82, 1.95], [7.47, 1.55, 7.51], [1.15, 2.05, 0.24], [2.44, 6.55, 5.44], [1.17, 5.06, 0.33], [2.93, 1.74, 4.73], [7.11, 5.87, 10.33], [1.64, 3.87, 6.44], [9.22, 3.28, 5.85], [3.76, 0.16, 10.38], [6.6, 9.62, 6.29], [2.98, 9.41, 1.74], [3.0, 2.94, 8.76], [1.0, 0.7, 2.67], [7.16, 7.42, 8.37], [5.23, 8.78, 3.5], [4.34, 8.13, 7.3], [6.19, 5.82, 2.83], [9.33, 1.22, 1.33], [6.81, 4.6, 7.28], [6.95, 0.37, 2.31], [7.92, 5.22, 4.54], [0.6, 8.38, 1.58], [9.34, 8.55, 6.81], [8.0, 2.79, 3.22], [2.53, 5.76, 8.54]]}}, "density": {"method": "The volume that VASP's r²SCAN+rVV10 gave after the learned potential's quench.", "known_error": "It was 4% from the measured density (root mean square) in 45 oxide glasses and dense films.", "g_per_cm3": 2.86}, "thermal_conductivity": {"method": "Calculated by the harmonic theory of Allen and Feldman, in r²SCAN+rVV10 without spin, by our plane-wave PAW DFT code. That relaxed the cell's atoms again at its volume, to 0.003 eV/Å, and found its force constants by perturbation theory, at 500 eV and Γ. They were interpolated to 4×4×4 wavevectors, with the long-ranged forces of the Born charges. A mode's diffusivity sums its couplings to the others by the heat flux, and we gave that sum's delta function a Gaussian's standard deviation of 1.6 meV, which is four spacings of the lower half of the modes. The modes have Bose–Einstein statistics, and the structure is frozen at every temperature. Anharmonicity, the long free paths of sound waves, any electrons' heat and a film's interfaces are left out.", "known_error": "It usually reads low, and it failed its check on films. For about 55 bulk oxide glasses at room temperature, it gave a median 0.8 of the measured value, and 0.65 to 1.1 for eight in ten. About a quarter of those were measured as diffusivities, which we multiplied by our own heat capacities. For 19 oxide and nitride films the median was 0.8 too, but that range was 0.5 to 1.6, and it predicted the changes between one laboratory's films no better than assuming none. In–Zn and In–Ga–Zn oxides read 0.45 to 0.75, and no oxide of Hf or Zr could be checked. Other temperatures are nearly unchecked, and the cold values can be much lower still, as Si₃N₄'s was at 100 K.", "at_300_k_w_per_m_k": 1.05, "along_x_y_and_z_at_300_k_w_per_m_k": [1.08, 0.965, 1.11], "by_temperature_w_per_m_k": {"100 K": 0.446, "150 K": 0.674, "200 K": 0.84, "250 K": 0.962, "300 K": 1.05, "400 K": 1.17, "500 K": 1.25, "600 K": 1.29}}, "dielectric_response": {"method": "Perturbation theory in r²SCAN+rVV10 by our DFT code, on a shifted 2×2×2 mesh, with the ions' part from the harmonic modes at Γ. One soft mode can dominate that part in a cell.", "known_error": "These weren't themselves checked against measurements. In 356 oxide cells both constants were a median 2% above those of a method in VASP, whose static constant erred by about 25% against measured oxides. That one was 1.6 to 1.8 times too high for five of nine films with much La or Zr, and only 0.4 to 0.6 of the four highest measured constants, those of Nb₂O₅, SrTa₂O₆, LaLuO₃ and a bismuth borate.", "electronic_dielectric_constant": 2.91, "static_dielectric_constant": 7.72, "mean_born_charges_e": {"Al": 2.86, "Ca": 2.42, "N": -2.13, "O": -1.85, "Si": 3.19}}, "run_times": ["r²SCAN+rVV10 relaxation, perturbation theory with a field and Allen–Feldman sums in our DFT code (98 atoms): 243 s on 16 vCPUs (AMD EPYC)."]}